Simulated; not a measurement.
{"formula": "U(P2S6)2", "space_group": "I4_1/a", "property": "effective masses", "method": {"name": "r²SCAN+rVV10 without spin–orbit coupling or phonons, as the bare bands' conductivity masses, averaged over each edge's carriers at 300 K", "program": "The DFT code and BoltzTraP2 26.3.1"}, "notes": ["A carrier's mass is the harmonic mean over directions.", "The distance to the next band is the least at one k-point, among the states within 0.1 eV of the edge.", "The masses are averaged over magnetic domains.", "A density-of-states mass is that of one band with both spins which would hold as many carriers.", "The moments are held in their order, which a real crystal may have lost at 300 K. Another order, even of nearly the same energy, can halve or double a heavy mass.", "Values are capped at 50 mₑ. A heavier mass is only rough, and the interpolation's noise can make it far too light.", "In reality an actinide's 5f bands are much changed by spin–orbit coupling and by correlation, which are left out, so the figures for any edge that is made of them are only a rough guide.", "Coordinates of k are in the reciprocal axes of the conventional cell.", "The remaining notes are on the crystal's structure and ground state.", "A partly filled 5f shell has several states in r²SCAN, and a calculation can end in one that is up to 0.1 eV per atom above the lowest, with another gap and another ranking of the magnetic orders.", "The ground state's moments on uranium are the spins alone, without the orbital moments that spin–orbit coupling brings. The real moments on uranium, and their order, may be quite different, or they may vanish.", "r²SCAN puts the filled 5f levels of uranium too high and the empty ones too low, so the real gap may be much wider than r²SCAN's.", "With spin–orbit coupling a gap in r²SCAN+rVV10 is usually too narrow, so it needn't be nearer the real one than the gap without.", "r²SCAN+rVV10 can choose the wrong magnetic order, or give one to a crystal that really has none."], "caution": "Some of these results are doubtful; see the notes after them.", "structure": {"origin_choice": 2, "cell": {"a": 12.915, "c": 9.859}, "sites": [["U", "4a", 0, 0.25, 0.125], ["P", "16f", 0.0054, 0.0661, 0.3805], ["S", "16f", 0.0654, 0.4175, 0.5741], ["S", "16f", 0.082, 0.3687, 0.9029], ["S", "16f", 0.0955, 0.4305, 0.2272]], "relaxed_in": "r²SCAN+rVV10", "starting_structure": "a calculated one from the Materials Project"}, "values": {"electron_mass_mₑ": "over 50", "electron_masses_by_direction_mₑ": {"in the ab plane": 45, "along c": "over 50"}, "electron_density_of_states_mass_mₑ": 9.5, "effective_density_of_conduction_states_at_300_K_per_cm3": 7.3e+20, "conduction_bottom_at": "zone-boundary point k = (1, 0, 0)", "distance_to_the_next_conduction_band_of_its_spin_eV": 0.0, "distance_to_the_conduction_bottom_of_the_other_spin_eV": 0.83, "hole_mass_mₑ": "over 50", "hole_masses_by_direction_mₑ": {"in the ab plane": "over 50", "along c": "over 50"}, "hole_density_of_states_mass_mₑ": 11, "effective_density_of_valence_states_at_300_K_per_cm3": 8.7e+20, "valence_top_at": "near k = (0, 0, 0.61)", "distance_to_the_next_valence_band_of_its_spin_eV": 0.0, "distance_to_the_valence_top_of_the_other_spin_eV": 0.64}, "ground_state": {"method": "r²SCAN+rVV10", "program": "dft", "energy_above_hull_meV_per_atom": 0, "magnetic_order": "ferromagnetic", "kind_of_order_is_decided_in_this_method": false}, "notes_on_the_results": {"notes": ["Electrons, whose edge lies at the zone-boundary point k = (1, 0, 0): 45.1 mₑ in the ab plane and 67 along c, with a harmonic mean of 51. Their density-of-states mass, that of one band with both spins which would hold as many carriers as all their valleys do, is 9.47 mₑ. At the edge's own wavevector, the next band of its spin lies 0.05 eV higher. Among the states within 0.1 eV of the edge, that vertical distance falls to zero. The other spin's edge lies about 0.83 eV higher.", "Holes, whose edge lies at a point near k = (0, 0, 0.61): 53 mₑ in the ab plane and 72 along c, with a harmonic mean of 58. Their density-of-states mass, that of one band with both spins which would hold as many carriers as all their valleys do, is 10.6 mₑ. At the edge's own wavevector, the next band of its spin lies 0.06 eV lower. Among the states within 0.1 eV of the edge, that vertical distance falls to zero. The other spin's edge lies about 0.64 eV lower.", "HSE06 puts the conduction bottom at zone-boundary point k = (0.5, 0.5, 0), so the electrons' masses may differ from these.", "HSE06 puts the valence top at zone-boundary point k = (0.5, 0.5, 0), so the holes' masses may differ from these.", "The gap of these bands, 0.83 eV, is well under HSE06's, 2.63, so their edges may be other states than the real ones, or have other shapes.", "The remaining notes are on the crystal's structure and ground state.", "The magnetic order is undecided, since the lowest states are too close to rank with confidence.", "A distortion to a lower symmetry strains the crystal by up to 0.3% and shifts atoms by up to 0.02 Å, which is averaged out in the structure that is given."], "on_the_method": {"known_error": "We have no test on magnets or on bands as narrow as its electrons' and holes', whose masses depend strongly on the functional, and whose real carriers often hop as small polarons."}}, "run_times": {"this_property": ["r²SCAN+rVV10 single point with band energies, 5 runs (34 atoms, 45 k-points, spin-polarised): from 1.8 min (bands at 1 k-point) to 7.5 min (bands at 320 k-points) on 16 vCPUs (AMD EPYC), summing to 22 min.", "BoltzTraP2, band interpolation and Boltzmann transport (34 atoms, 10 bands, 63 irreducible k-points): 7 s on 4 vCPUs (AMD EPYC).", "Together these used 5.8 vCPU-hours."]}}